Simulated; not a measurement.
{"formula": "BaGa2As2", "space_group": "P2_1/c", "property": "band gap", "method": {"name": "HSE06, without phonons or spin–orbit coupling, but for the values that name the coupling", "program": "dft", "known_error": "In our tests on 150 semiconductors to which it gave 1 to 4 eV, HSE06 missed the measured gap by 0.3 eV on average, and was up to about 1 eV too narrow in ionic ones."}, "notes": ["HSE06's band edges were sought on its k-mesh, at points where the ground state's bands lie at or near their edges, and where its own levels pointed to a narrower gap. So a place that symmetry doesn't fix is usually taken from those bands, and is only rough.", "Coordinates of k are in the reciprocal axes of the conventional cell."], "caution": "The crystal's structure or ground state is in some doubt; see the notes after the results.", "structure": {"cell": {"a": 7.475, "b": 9.888, "c": 7.627, "beta": 115.39}, "sites": [["Ba", "4e", 0.0867, 0.1009, 0.2808], ["Ga", "4e", 0.4378, 0.0137, 0.7593], ["Ga", "4e", 0.4446, 0.7101, 0.8691], ["As", "4e", 0.2351, 0.6805, 0.0488], ["As", "4e", 0.2881, 0.1106, 0.9695]], "relaxed_in": "r²SCAN+rVV10", "starting_structure": "a measured one from the Crystallography Open Database"}, "values": {"band_gap_eV": 1.74, "gap_type": "indirect", "valence_top_at": "near k = (0.14, 0.28, −0.21)", "conduction_bottom_at": "near k = (0.27, 0, −0.07)", "least_direct_gap_eV": 1.85, "least_direct_gap_at": "near k = (0.2, 0.32, −0.14)", "band_gap_with_spin_orbit_eV": 1.73}, "ground_state": {"method": "r²SCAN+rVV10", "program": "dft", "energy_above_hull_meV_per_atom": 0, "band_gap_eV": 1.48, "magnetic_order": "none"}, "notes_on_the_results": {"notes": ["At their nearest, the two edges' k-points lie 0.28 Å⁻¹ apart.", "The gap with spin–orbit coupling is HSE06's, less the 0.01 eV that the coupling takes from the gap in r²SCAN on this structure.", "The remaining notes are on the crystal's structure and ground state.", "Learned potentials relaxed some other structures of this formula and put them higher, and DFT didn't calculate them, so one may still be lower."]}, "run_times": {"this_property": ["HSE06 single point with band energies (20 atoms, 45 k-points, bands at 4 k-points): 52 s on 32 vCPUs (AMD EPYC).", "r²SCAN single point, 2 runs (20 atoms): 14 s (3×3×3 k-mesh) and 37 s (90 k-points) on 4 vCPUs.", "r²SCAN single point with band energies, 3 runs (20 atoms, 3×3×3 k-mesh): from 20 s (bands at 26 k-points) to 63 s (bands at 44 k-points) on 4 vCPUs, summing to 2.0 min.", "r²SCAN single point with band energies, 2 runs (20 atoms, 3×3×3 k-mesh): 9 s (bands at 17 k-points) and 13 s (bands at 44 k-points) on 16 vCPUs (AMD EPYC).", "r²SCAN+SOC single point with band energies (20 atoms, 3×3×3 k-mesh, with a search for the band edges over many further k-points): 29 s on 16 vCPUs (AMD EPYC).", "Together these used 53 vCPU-minutes.", "Of these, the runs added for a study of the band edges with spin–orbit coupling (methods run: r²SCAN, r²SCAN+SOC) used 25 vCPU-minutes.", "A calculation may also rest on runs that weren't added for it."]}}